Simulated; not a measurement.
{"formula": "CsPtTeO6", "space_group": "P312", "property": "band gap", "method": {"name": "HSE06, without phonons or spin–orbit coupling", "program": "dft", "known_error": "We have no test on such magnets, and in our tests on 44 magnetic insulators of 3d metals HSE06 missed the measured gap by 0.7 eV on average."}, "notes": ["The least direct gap is taken within one spin.", "HSE06's band edges were sought on its k-mesh, at points where the ground state's bands lie at or near their edges, and where its own levels pointed to a narrower gap. So a place that symmetry doesn't fix is usually taken from those bands, and is only rough.", "HSE06 with spin–orbit coupling isn't set up here for magnets.", "Spin–orbit coupling, which is left out, may change this gap.", "Coordinates of k are in the reciprocal axes of the conventional cell.", "The remaining notes are on the crystal's structure and ground state.", "The ground state's two gaps alone don't show whether spin–orbit coupling has inverted the bands.", "Without a U, r²SCAN can turn an insulating oxide or halide with moments into a metal.", "r²SCAN can give a metal moments that are too large, or that the real one lacks, and can choose the wrong order."], "caution": "Some of these results are doubtful; see the notes after them.", "structure": {"cell": {"a": 5.219, "c": 6.857}, "sites": [["Cs", "1a", 0, 0, 0], ["Pt", "1d", "1/3", "2/3", 0.5], ["Te", "1f", "2/3", "1/3", 0.5], ["O", "6l", 0.3793, 0.0047, 0.6589]], "relaxed_in": "r²SCAN", "starting_structure": "a calculated one from the Alexandria database"}, "values": {"band_gap_eV": 1.15, "gap_type": "indirect", "valence_top_at": "M", "conduction_bottom_at": "near k = (0.22, 0, 0)", "least_direct_gap_eV": 1.19, "least_direct_gap_at": "M", "band_gap_with_spin_orbit_eV": null, "sizes_of_the_largest_moments_within_atomic_spheres_μB": {"Pt": 0.33, "O": 0.21}}, "ground_state": {"method": "r²SCAN", "program": "dft", "energy_above_hull_meV_per_atom": 49, "band_gap_eV": 0.0, "band_gap_with_spin_orbit_eV": 0.12, "magnetic_order": "ferromagnetic", "kind_of_order_is_decided_in_this_method": false}, "notes_on_the_results": {"notes": ["Both edges belong to the minority spin.", "HSE06 can hold up moments and open a false gap in a compound of a 4d or 5d metal that is really a metal, as many ruthenates and molybdates are.", "The structure was relaxed as a metal's, since r²SCAN leaves it no gap.", "The remaining notes are on the crystal's structure and ground state.", "The magnetic order is undecided, since the lowest states are too close to rank with confidence.", "A distortion to a lower symmetry strains the crystal by up to 1.8% and shifts atoms by up to 0.04 Å, which is averaged out in the structure that is given."]}, "run_times": {"this_property": ["HSE06 single point with band energies, 2 runs (9 atoms, 90 k-points, spin-polarised): 85 s (bands at 8 k-points) and 90 s (bands at 5 k-points) on 16 vCPUs (Intel Xeon)."]}}